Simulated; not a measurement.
{"formula": "NiAu2Te2", "space_group": "Ibam", "property": "orbital make-up of the electronic states", "method": {"name": "r²SCAN, with Löwdin's projections of the states", "program": "our DFT code", "known_error": "In our tests on 61 crystals, our DFT code and VASP agreed within 0.05 eV on a centre and 1 point on a share nine times in ten, but another choice of orbitals often changes a share by 10 to 60% of itself, and typically moves a centre by 0.1 eV, or by 0.3 for an early metal's d and 0.7 for a metal's p."}, "notes": ["Our DFT code projects the states on free atoms' orbitals, made orthogonal by Löwdin's method, and our own script averages over energy, so counts and shares are approximate.", "A shell's centre is the mean energy of the middle 80% of its filled states, over all its element's atoms, and its marks are the means around their 10% and 90% points. Its count includes its share of the bonds, so a formally empty shell has one too.", "Energies are from the Fermi level, and states are counted down to −12 eV, or −17 for Te 5s and Te 5p. A shell may have gaps between its marks, so its centre is a mean and needn't be a level. Weight in a distant band can pull a mark far out, and the centre too.", "Densities of states are of both spins, and are converged to about 5%, except beside narrow peaks and in dips. Those at the Fermi level are averaged over about 0.1 eV, so beside a steep edge they take in its tail.", "The rest of the states lies in shells that aren't named, such as most elements' outer s, or in no orbital, as between the atoms. Most metals' empty p shells aren't projected on, so their neighbours' counts and shares take in part of that weight.", "These states are calculated without spin–orbit coupling, which would split Au 5d and Te 5p."], "caution": "The crystal's structure or ground state is in some doubt; see the notes after the results.", "structure": {"cell": {"a": 6.096, "b": 11.606, "c": 5.932}, "sites": [["Ni", "4a", 0, 0, 0.25], ["Au", "8j", 0.212, 0.3789, 0], ["Te", "8j", 0.2509, 0.1325, 0]], "relaxed_in": "r²SCAN", "starting_structure": "a calculated one from the Alexandria database"}, "values": {"filled_shells": {"Ni 3d": {"electrons_per_atom": 8.9, "centre_eV": -1.8, "lower_mark_eV": -3.8, "upper_mark_eV": -0.7}, "Au 5d": {"electrons_per_atom": 9.6, "centre_eV": -4.49, "lower_mark_eV": -5.8, "upper_mark_eV": -2.6}, "Te 5s": {"electrons_per_atom": 1.9, "centre_eV": -12.1, "lower_mark_eV": -13.0, "upper_mark_eV": -6.0}, "Te 5p": {"electrons_per_atom": 4.3, "centre_eV": -4.07, "lower_mark_eV": -6.7, "upper_mark_eV": -0.8}}, "states_at_the_fermi_level_per_eV_per_atom": 0.61, "mean_states_per_eV_per_atom_in_ranges_from_the_fermi_level": {"−1.5 to 0 eV": 0.77, "−0.3 to 0 eV": 0.61, "0 to 0.3 eV": 0.55, "0 to 1.5 eV": 0.36}, "shares_at_the_fermi_level_percent": {"Te 5p": 46, "Ni 3d": 28, "Au 5d": 13, "Te 5s": 2, "the rest": 11}, "states_at_the_fermi_level_per_eV_per_atom_of_its_element": {"Ni 3d": 0.86, "Au 5d": 0.2, "Te 5s": 0.03, "Te 5p": 0.7}}, "ground_state": {"method": "r²SCAN", "program": "our DFT code", "energy_above_hull_meV_per_atom": 126, "magnetic_order": "antiferromagnetic", "kind_of_order_is_decided_in_this_method": false}, "notes_on_the_results": {"notes": ["Within 1.5 eV of the Fermi level the density of states, per eV and atom and averaged over about 0.1 eV, is highest (1.12) at the lower end of that range. Within 1.5 eV of the Fermi level it is lowest (0.17) at +1.25 eV.", "The remaining notes are on the crystal's structure and ground state.", "The magnetic order is undecided, since the lowest states are too close to rank with confidence. Only some starts reach its moments, and DFT often gives such a metal moments that the real one lacks, so this one's may not be real."]}, "run_times": {"this_property": ["Our DFT code, r²SCAN single point with density of states (20 atoms, 7×7×7 k-mesh, 13×13×13 k-mesh for the density of states, spin-polarised): 11 min on 16 vCPUs (Intel Xeon)."]}}